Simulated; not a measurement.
{"subject": "A step of wet etching: the Ge–Ge bond of GeH₃–GeH₃, attacked in water by water, with 3 further water molecules", "context": "The cluster is a free molecule that stands for one site of germanium, with no lattice to hold it. The etchant is met in rinses and every aqueous bath. Clusters and etchants are crossed systematically, so this needn't be a workable etch, and one step's rate isn't a film's etch rate.", "cluster_smiles": "[GeH3:1][GeH3:2]", "etchant_smiles": "[OH2:3]", "numbered_atoms": "1 is the centre, 2 leaves it, and 3 or an atom like it attacks. Protons on N, O, S and halogens are free to move, so the names are of the starting forms.", "total_charge": 0, "method": {"search": "A learned potential (OrbMol-v2), with a correction for the solvent that we fitted to DFT, searched at random for the complexes, intermediates and saddles, with protons passing directly or by way of the other molecules. It kept only paths on which the named etchant breaks the named bond, though a water may bind the centre too, and which leave the cluster's other bonds whole. So an attack by another of the molecules, on another bond or on a capping group may be faster. Most of that search ran on a quicker network that we taught to copy the potential, which then refined the lowest. All structures are closed shells, so no path by way of radicals, or of the solid's own electrons and holes, was searched.", "structures_and_vibrations": "B3LYP-D4 in PySCF, in a C-PCM continuum of water with SMD's radii (but at least 2 Å for metals), then converged the lowest candidates, followed each saddle downhill to both its ends by relaxations in short steps, and gave the vibrations, by differences of its forces. Its basis is def2-SVP on H to F, and def2-TZVP on heavier atoms without the main groups' f functions, with diffuse functions on N, chalcogens and halogens. Every structure, vibration and energy here is from DFT or beyond. ", "energies": "Final energies are single points by PySCF, in the def2-TZVPD basis with density fitting, in SMD's continuum of water at 25 °C, with SMD18's radii for Br and I and at least 2 Å for each metal. Elements past Kr have def2's scalar-relativistic core potentials, and there is no other relativity, no spin–orbit coupling and no counterpoise correction. The second continuum is C-PCM, with 1.2 times the van der Waals radii (1.32 Å for H, and at least 2.4 Å for metals) and no surface tensions. The values in a vacuum are on the same structures. There most ions with two or more negative charges don't bind their last electrons, which only the basis holds in. CCSD(T) is a composite estimate of its basis limit in a vacuum, with ωB97M-V's solvation energy added: Hartree–Fock in quadruple zeta, MP2's correlation extrapolated from triple and quadruple zeta (both by PySCF), and Psi4's DLPNO-CCSD(T) less its local MP2 in triple zeta, with its normal cut-offs, but for a tight one on pairs and looser ones on triples. The bases are jun-cc-pV(n+d)Z for H, B to F and Al to Cl, cc-pwCVnZ for the d block, and aug-cc-pwCVnZ less its highest diffuse shell for the heavier p block, with core potentials from Cu on. The d block's outer cores and the heavier p block's d shells are correlated, and other cores are frozen. On 14 small reactions of ours, the local approximation was 0.014 eV (0.6% of their mean size) from canonical CCSD(T) on average, and at most 0.04 eV (3%), and bound every complex a little too weakly.", "charges_and_bond_orders": "Charges, Wiberg's bond orders (both in intrinsic atomic orbitals) and frontier levels are ωB97M-V's in SMD. Atoms are numbered by their lines in that point's own structure, and angles are in degrees.", "free_energies": "A free energy adds to each method's energy the zero-point and thermal terms of a rigid rotor and harmonic oscillator, with Grimme's free-rotor entropy for soft modes, at 1 mol/L. Each state is the lowest arrangement that was found for it, with no symmetry number or entropy of conformers, so values are for one bond. Changes of conformer and of hydrogen bonds, the moves of protons away from an intermediate's centre or within the reactants' and products' complexes, and a metal's uptake of water are all taken to be fast.", "barriers_and_rates": "The barrier is the largest rise in free energy along the path, from the separate reactants, their complex, or any intermediate that is reached before that rise's top. B3LYP-D4, with estimated thermal terms, judges which minima off the path are so reached. But where such a minimum seemed deep enough to raise the barrier, and its way in lay within about 30 kJ/mol of that top, ωB97M-V at 25 °C settles it for all methods. Every method's barrier is along the path that is lowest by ωB97M-V, which needn't be its own lowest. Rates are Eyring's, with no tunnelling or recrossing. The continuum is that of pure water at 25 °C at every temperature, which is a rough stand-in for a hot or concentrated bath, and its own entropy is counted in the energy. Bringing molecules together costs a gas's entropy here, so a barrier from the separate reactants probably grows too fast with temperature, by roughly 15 kJ/mol in 100 K, and these rates give no reliable activation energy."}, "known_errors": "These calculations missed their check against measurements, in every method. On 31 measured rates of molecules in water, ωB97M-V's barriers are 13 kJ/mol (17%) off on average, which is over a hundredfold in rate. It orders 49 of 53 clearly different pairs of molecules' rates rightly, but its differences are about as far off as the measured ones are large. Against 19 etch rates of Si, Ge and their compounds, each taken as one site's barrier, it's 27 kJ/mol (30%) off, and orders only 16 of 21 clear pairs rightly, so it doesn't predict selectivities. Its 22 activation energies are 30 kJ/mol (51%) too low on average. No molecule tested an oxidation, fluoride's attack on Si, or any bond of Si or Ge but Si–O, and nothing tested HfO₂, ZrO₂, a low-k film or any III–V compound but AlN. For bonds of Ge, ωB97M-V rightly makes SiGe slower than Si in TMAH, but with a barrier 40 kJ/mol (46%) too high. That of Ge in H₂O₂ is 57 (83%) too high, which wrongly makes it slower than Si there, though it really etches far faster. In our own tests, three new searches in place of the one, with an earlier and less thorough way of following them up, moved 102 barriers by 4 kJ/mol (6%) on average, 13 of them by over 10, and by at most 26. Converging and vibrating the structures again in a triple-zeta basis on every atom moved 21 smaller cases' barriers by 1.2 kJ/mol (1.4%) on average, and by at most 4. The forces leave out the grid's response. Adding it, on a finer grid, moved 34 structures' free energies by 0.3 kJ/mol on average (0.4% of a typical barrier), and by at most 3.", "separate_reactants": {"about": "The zero of every level is the cluster alone at 1 mol/L, and the etchant together with its waters at 13.8 mol/L, which is pure water's 55.3 shared among such clusters, each in the continuum.", "cluster": {"centre": "Ge1", "centre's_charge": 0.27, "centre's_neighbours": [{"atoms": "Ge1–Ge2", "group": "GeH₃, which leaves", "length_ang": 2.433, "bond_order": 1.0, "charge": 0.27}, {"atoms": "Ge1–H3", "group": "H", "length_ang": 1.543, "bond_order": 0.97, "charge": -0.09, "angle_from_the_leaving_atom": 111}, {"atoms": "Ge1–H4", "group": "H", "length_ang": 1.543, "bond_order": 0.97, "charge": -0.09, "angle_from_the_leaving_atom": 111}, {"atoms": "Ge1–H5", "group": "H", "length_ang": 1.543, "bond_order": 0.97, "charge": -0.09, "angle_from_the_leaving_atom": 111}], "highest_filled_eV": -9.832, "lowest_empty_eV": 1.434}, "etchant_with_its_waters": {"molecules": "4 H₂O", "highest_filled_eV": -11.552}}, "mechanism": "direct: no adduct of the new group was found to lie on the path", "lowest_path_found": [{"point": "the reactants' complex", "molecules": "Ge₂H₆ + 4 H₂O", "free_energy_at_25_C_kJ_per_mol": {"ωB97M-V": 21.7, "PBE0-D3(BJ)": 20.5, "r²SCAN-D4": 21.4, "LC-ωPBE-D3(BJ)": 20.6, "ωB97M-V in C-PCM": 33.5}, "energy_without_thermal_terms_by_ωB97M-V_kJ_per_mol": -18.7, "centre": "Ge1", "centre's_charge": 0.26, "centre's_neighbours": [{"atoms": "Ge1–Ge2", "group": "GeH₃, which leaves", "length_ang": 2.437, "bond_order": 1.0, "charge": 0.26}, {"atoms": "Ge1–H7", "group": "H", "length_ang": 1.54, "bond_order": 0.97, "charge": -0.09, "angle_from_the_leaving_atom": 111}, {"atoms": "Ge1–H8", "group": "H", "length_ang": 1.543, "bond_order": 0.97, "charge": -0.08, "angle_from_the_leaving_atom": 110}, {"atoms": "Ge1–H9", "group": "H", "length_ang": 1.542, "bond_order": 0.97, "charge": -0.09, "angle_from_the_leaving_atom": 111}]}, {"point": "held point 1", "what": "No lower saddle was found for this part, in which Ge1–O4 forms and Ge1–Ge2 breaks. In its place this is the structure relaxed with Ge1–Ge2 held apart, from which DFT falls to the bonded side when it's let go.", "force_left_on_that_bond_eV_per_ang": 0.03, "free_energy_at_25_C_kJ_per_mol": {"ωB97M-V": 165.8, "PBE0-D3(BJ)": 169.1, "r²SCAN-D4": 165.3, "LC-ωPBE-D3(BJ)": 182.2, "ωB97M-V in C-PCM": 184.1}, "energy_without_thermal_terms_by_ωB97M-V_kJ_per_mol": 137.9, "centre": "Ge1", "centre's_charge": 0.82, "centre's_neighbours": [{"atoms": "Ge1–Ge2", "group": "GeH₃, which leaves", "length_ang": 3.999, "bond_order": 0, "charge": -0.44}, {"atoms": "Ge1–O4", "group": "OH₂", "length_ang": 1.902, "bond_order": 0.59, "charge": -0.69, "hydrogen_bonds_accepted": 0, "angle_from_the_leaving_atom": 137}, {"atoms": "Ge1–H7", "group": "H", "length_ang": 1.527, "bond_order": 0.95, "charge": -0.08, "angle_from_the_leaving_atom": 54}, {"atoms": "Ge1–H8", "group": "H", "length_ang": 1.527, "bond_order": 0.96, "charge": -0.07, "angle_from_the_leaving_atom": 121}, {"atoms": "Ge1–H9", "group": "H", "length_ang": 1.524, "bond_order": 0.96, "charge": -0.07, "angle_from_the_leaving_atom": 66}], "other_imaginary_modes_counted_as_real_per_cm": ["43i"]}, {"point": "intermediate 1", "what": "an intermediate with the bond broken and a new group on the centre", "molecules": "GeH₅O⁺ + GeH₃⁻ + 3 H₂O", "free_energy_at_25_C_kJ_per_mol": {"ωB97M-V": 146.9, "PBE0-D3(BJ)": 142.4, "r²SCAN-D4": 137.5, "LC-ωPBE-D3(BJ)": 156.5, "ωB97M-V in C-PCM": 159.1}, "energy_without_thermal_terms_by_ωB97M-V_kJ_per_mol": 124.2, "centre": "Ge1", "centre's_charge": 0.82, "centre's_neighbours": [{"atoms": "Ge1–Ge2", "group": "GeH₃, which leaves", "length_ang": 4.256, "bond_order": 0, "charge": -0.25}, {"atoms": "Ge1–O3", "group": "OH₂", "length_ang": 1.885, "bond_order": 0.62, "charge": -0.71, "hydrogen_bonds_accepted": 0, "angle_from_the_leaving_atom": 42}, {"atoms": "Ge1–H7", "group": "H", "length_ang": 1.529, "bond_order": 0.95, "charge": -0.08, "angle_from_the_leaving_atom": 123}, {"atoms": "Ge1–H8", "group": "H", "length_ang": 1.529, "bond_order": 0.96, "charge": -0.08, "angle_from_the_leaving_atom": 61}, {"atoms": "Ge1–H9", "group": "H", "length_ang": 1.528, "bond_order": 0.96, "charge": -0.08, "angle_from_the_leaving_atom": 118}]}, {"point": "saddle 1", "what": "Between the two ends of its descents, H14 moves from O3 to Ge2.", "unstable_mode_per_cm": "217i", "that_mode_mostly_changes": ["Ge2–H14", "O3–H14"], "free_energy_at_25_C_kJ_per_mol": {"ωB97M-V": 149.2, "PBE0-D3(BJ)": 144.2, "r²SCAN-D4": 139.2, "LC-ωPBE-D3(BJ)": 158.2, "ωB97M-V in C-PCM": 160.8}, "energy_without_thermal_terms_by_ωB97M-V_kJ_per_mol": 124.7, "centre": "Ge1", "centre's_charge": 0.82, "centre's_neighbours": [{"atoms": "Ge1–Ge2", "group": "GeH₃, which leaves", "length_ang": 4.242, "bond_order": 0, "charge": -0.23}, {"atoms": "Ge1–O3", "group": "OH₂", "length_ang": 1.879, "bond_order": 0.62, "charge": -0.71, "hydrogen_bonds_accepted": 0, "angle_from_the_leaving_atom": 42}, {"atoms": "Ge1–H7", "group": "H", "length_ang": 1.529, "bond_order": 0.96, "charge": -0.08, "angle_from_the_leaving_atom": 138}, {"atoms": "Ge1–H8", "group": "H", "length_ang": 1.528, "bond_order": 0.96, "charge": -0.08, "angle_from_the_leaving_atom": 66}, {"atoms": "Ge1–H9", "group": "H", "length_ang": 1.531, "bond_order": 0.95, "charge": -0.09, "angle_from_the_leaving_atom": 101}], "other_changing_bonds": [{"atoms": "Ge2–H14", "length_ang": 1.99, "bond_order": 0.38}, {"atoms": "O3–H14", "length_ang": 1.121, "bond_order": 0.51}], "other_imaginary_modes_counted_as_real_per_cm": ["15i"]}, {"point": "the products' complex", "molecules": "GeH₄O + GeH₄ + 3 H₂O", "free_energy_at_25_C_kJ_per_mol": {"ωB97M-V": 32.9, "PBE0-D3(BJ)": 42.3, "r²SCAN-D4": 35.2, "LC-ωPBE-D3(BJ)": 33.8, "ωB97M-V in C-PCM": 42.1}, "energy_without_thermal_terms_by_ωB97M-V_kJ_per_mol": 0.2, "centre": "Ge1", "centre's_charge": 0.82, "centre's_neighbours": [{"atoms": "Ge1–Ge2", "group": "GeH₄, which leaves", "length_ang": 4.327, "bond_order": 0, "charge": 0.39}, {"atoms": "Ge1–O5", "group": "OH", "length_ang": 1.824, "bond_order": 0.74, "charge": -0.86, "hydrogen_bonds_accepted": 1}, {"atoms": "Ge1–H7", "group": "H", "length_ang": 1.539, "bond_order": 0.94, "charge": -0.11}, {"atoms": "Ge1–H8", "group": "H", "length_ang": 1.535, "bond_order": 0.95, "charge": -0.1}, {"atoms": "Ge1–H9", "group": "H", "length_ang": 1.536, "bond_order": 0.94, "charge": -0.11}]}], "barrier": {"at_25_C_kJ_per_mol": {"ωB97M-V": 165.8, "PBE0-D3(BJ)": 169.1, "r²SCAN-D4": 165.3, "LC-ωPBE-D3(BJ)": 182.2, "ωB97M-V in C-PCM": 184.1}, "range_over_the_methods_kJ_per_mol": 18.8, "that_range_as_percent_of_ωB97M-V's_barrier": 11, "by_ωB97M-V_it_runs": "from the separate reactants to held point 1", "its_parts_by_ωB97M-V_kJ_per_mol": {"energy_in_a_vacuum": 260.8, "the_continuum": -122.8, "zero_point_energy": -4.9, "thermal_enthalpy": 3.5, "minus_T_times_entropy": 29.3}, "the_same_rise_by_the_structures'_B3LYP-D4_kJ_per_mol": 173.2}, "rates": [{"celsius": 25, "barrier_by_ωB97M-V_kJ_per_mol": 165.8, "log10_of_the_rate_per_second_in_pure_water": {"ωB97M-V": -16.3, "PBE0-D3(BJ)": -16.8, "r²SCAN-D4": -16.2, "LC-ωPBE-D3(BJ)": -19.1, "ωB97M-V in C-PCM": -19.5}}, {"celsius": 80, "barrier_by_ωB97M-V_kJ_per_mol": 172.6, "log10_of_the_rate_per_second_in_pure_water": {"ωB97M-V": -12.7, "PBE0-D3(BJ)": -13.1, "r²SCAN-D4": -12.6, "LC-ωPBE-D3(BJ)": -15.1, "ωB97M-V in C-PCM": -15.4}}, {"celsius": 160, "barrier_by_ωB97M-V_kJ_per_mol": 182.7, "log10_of_the_rate_per_second_in_pure_water": {"ωB97M-V": -9.1, "PBE0-D3(BJ)": -9.5, "r²SCAN-D4": -9.0, "LC-ωPBE-D3(BJ)": -11.1, "ωB97M-V in C-PCM": -11.3}}], "another_path": {"mechanism": "direct: no adduct of the new group was found to lie on the path", "points": ["the reactants' complex", {"point": "saddle 2", "what": "Between the two ends of its descents, Ge1–O3 forms, Ge1–Ge2 breaks, H14 moves from O3 to O4 and H15 moves from O4 to O5.", "unstable_mode_per_cm": "389i", "that_mode_mostly_changes": ["O4–H15", "O5–H15"], "free_energy_at_25_C_kJ_per_mol": {"ωB97M-V": 168.6, "PBE0-D3(BJ)": 163.2, "r²SCAN-D4": 157.1, "LC-ωPBE-D3(BJ)": 178.9, "ωB97M-V in C-PCM": 181.3}, "energy_without_thermal_terms_by_ωB97M-V_kJ_per_mol": 141.6, "centre": "Ge1", "centre's_charge": 0.74, "centre's_neighbours": [{"atoms": "Ge1–Ge2", "group": "GeH₃, which leaves", "length_ang": 3.354, "bond_order": 0.17, "charge": -0.36}, {"atoms": "Ge1–O3", "group": "OH", "length_ang": 1.887, "bond_order": 0.62, "charge": -0.85, "hydrogen_bonds_accepted": 1, "angle_from_the_leaving_atom": 178}, {"atoms": "Ge1–H7", "group": "H", "length_ang": 1.53, "bond_order": 0.94, "charge": -0.1, "angle_from_the_leaving_atom": 79}, {"atoms": "Ge1–H8", "group": "H", "length_ang": 1.532, "bond_order": 0.94, "charge": -0.09, "angle_from_the_leaving_atom": 75}, {"atoms": "Ge1–H9", "group": "H", "length_ang": 1.525, "bond_order": 0.95, "charge": -0.09, "angle_from_the_leaving_atom": 80}], "other_changing_bonds": [{"atoms": "O3–H14", "length_ang": 1.578, "bond_order": 0.17}, {"atoms": "O4–H15", "length_ang": 1.267, "bond_order": 0.37}, {"atoms": "O5–H15", "length_ang": 1.158, "bond_order": 0.47}]}, {"point": "intermediate 2", "what": "an intermediate with the bond broken and a new group on the centre", "molecules": "GeH₄O + GeH₃⁻ + H₃O⁺ + 2 H₂O", "free_energy_at_25_C_kJ_per_mol": {"ωB97M-V": 157.0, "PBE0-D3(BJ)": 151.3, "r²SCAN-D4": 147.0, "LC-ωPBE-D3(BJ)": 171.3, "ωB97M-V in C-PCM": 173.4}, "energy_without_thermal_terms_by_ωB97M-V_kJ_per_mol": 122.1, "centre": "Ge1", "centre's_charge": 0.82, "centre's_neighbours": [{"atoms": "Ge1–Ge2", "group": "GeH₃, which leaves", "length_ang": 4.388, "bond_order": 0, "charge": -0.36}, {"atoms": "Ge1–O6", "group": "OH", "length_ang": 1.843, "bond_order": 0.7, "charge": -0.82, "hydrogen_bonds_accepted": 1, "angle_from_the_leaving_atom": 44}, {"atoms": "Ge1–H7", "group": "H", "length_ang": 1.532, "bond_order": 0.96, "charge": -0.09, "angle_from_the_leaving_atom": 147}, {"atoms": "Ge1–H8", "group": "H", "length_ang": 1.534, "bond_order": 0.95, "charge": -0.1, "angle_from_the_leaving_atom": 88}, {"atoms": "Ge1–H9", "group": "H", "length_ang": 1.537, "bond_order": 0.94, "charge": -0.11, "angle_from_the_leaving_atom": 79}]}, {"point": "saddle 3", "what": "Between the two ends of its descents, H20 moves from O4 to O6.", "unstable_mode_per_cm": "528i", "that_mode_mostly_changes": ["O4–H20", "O6–H20"], "free_energy_at_25_C_kJ_per_mol": {"ωB97M-V": 154.7, "PBE0-D3(BJ)": 148.8, "r²SCAN-D4": 143.6, "LC-ωPBE-D3(BJ)": 167.5, "ωB97M-V in C-PCM": 168.1}, "energy_without_thermal_terms_by_ωB97M-V_kJ_per_mol": 127.8, "note": "By ωB97M-V, with the thermal terms, it lies under a neighbouring minimum, and so is no barrier from that side.", "centre": "Ge1", "centre's_charge": 0.83, "centre's_neighbours": [{"atoms": "Ge1–Ge2", "group": "GeH₃, which leaves", "length_ang": 4.445, "bond_order": 0, "charge": -0.34}, {"atoms": "Ge1–O6", "group": "OH₂", "length_ang": 1.871, "bond_order": 0.64, "charge": -0.73, "hydrogen_bonds_accepted": 0, "angle_from_the_leaving_atom": 40}, {"atoms": "Ge1–H7", "group": "H", "length_ang": 1.529, "bond_order": 0.96, "charge": -0.08, "angle_from_the_leaving_atom": 141}, {"atoms": "Ge1–H8", "group": "H", "length_ang": 1.532, "bond_order": 0.94, "charge": -0.1, "angle_from_the_leaving_atom": 78}, {"atoms": "Ge1–H9", "group": "H", "length_ang": 1.53, "bond_order": 0.96, "charge": -0.08, "angle_from_the_leaving_atom": 91}], "other_changing_bonds": [{"atoms": "O4–H20", "length_ang": 1.249, "bond_order": 0.38}, {"atoms": "O6–H20", "length_ang": 1.175, "bond_order": 0.46}]}, "intermediate 1", "saddle 1", "the products' complex"], "barrier_at_25_C_kJ_per_mol": {"ωB97M-V": 168.6, "PBE0-D3(BJ)": 163.2, "r²SCAN-D4": 157.1, "LC-ωPBE-D3(BJ)": 178.9, "ωB97M-V in C-PCM": 181.3}}, "net_reaction": {"about": "That bond's reaction with the neutral reagent, between separate molecules in the continuum with no explicit water, each at 1 mol/L but for water, which is pure. Against eight measured equilibria, ωB97M-V's net reactions are 28 kJ/mol (109%) too favourable for the four in which HF replaces a borate's OH, and 6 (47%) off on average for the rest.", "smiles": "O + [GeH3][GeH3] >> [GeH4] + [OH][GeH3]", "free_energy_at_25_C_kJ_per_mol": {"ωB97M-V": 3.9, "PBE0-D3(BJ)": 15.5, "r²SCAN-D4": 6.5, "LC-ωPBE-D3(BJ)": 7.5, "CCSD(T)": 9.5, "ωB97M-V in C-PCM": 4.6}, "energy_without_thermal_terms_by_ωB97M-V_kJ_per_mol": 20.7}, "other_saddles_or_held_points": {"about": "These are the structures' own B3LYP-D4 energies, with no thermal terms, above the reactants' complex. None is on the paths above.", "list": [{"between": ["the products' complex", "an intermediate with the bond broken and a new group on the centre"], "is_a_saddle": true, "energy_kJ_per_mol": 149.2, "changing_bonds_ang": ["Ge–O 2.66", "Ge–H 1.89", "O–H 1.20"]}, {"between": ["the reactants' complex", "a side reaction's product"], "is_a_saddle": true, "energy_kJ_per_mol": 159.2, "changing_bonds_ang": ["Ge–Ge 3.50", "Ge–O 1.95", "Ge–H 2.98", "Ge–H 1.60"]}, {"between": ["intermediate 1", "an intermediate with the bond broken and a new group on the centre"], "is_a_saddle": false, "energy_kJ_per_mol": 168.0, "changing_bonds_ang": ["Ge–O 3.46"]}]}, "starts_in_the_search": 8103, "doubts": ["Some of these results are doubtful; see the notes after them."], "series": ["Ge–GeH₃, with H or GeH₃ on the centre, in which what changes is the number of GeH₃ groups on the centre", "Ge–GeH₃, with H or OH on the centre, in which what changes is the number of OH groups on the centre", "Ge–GeH₃, with H or F on the centre, in which what changes is the number of F groups on the centre", "MH₃–M′H₃, in which what changes is the elements M and M′", "GeH₃–GeH₃ with each etchant"], "structures_ang": {"the separate cluster": ["Ge -0.333 -0.964 0.664", "Ge 0.333 0.964 -0.664", "H 0.904 -1.778 1.098", "H -1.261 -1.890 -0.148", "H -1.086 -0.516 1.933", "H -0.903 1.782 -1.091", "H 1.267 1.886 0.146", "H 1.079 0.516 -1.937"], "the reactants' complex": ["Ge 0.604 1.699 -1.162", "Ge 1.862 1.866 0.919", "O -0.816 -0.682 1.966", "O -0.877 -1.854 -1.768", "O 0.984 -1.863 0.251", "O -2.750 -0.906 0.022", "H -0.836 1.226 -0.892", "H 0.534 3.075 -1.858", "H 1.270 0.704 -2.133", "H 2.850 3.049 0.870", "H 0.905 2.085 2.110", "H 2.669 0.578 1.185", "H -1.571 -0.704 1.327", "H -0.629 0.259 2.108", "H -0.133 -1.858 -1.114", "H -0.662 -1.132 -2.378", "H 1.732 -1.263 0.105", "H 0.421 -1.404 0.923", "H -3.401 -1.602 0.198", "H -2.157 -1.275 -0.679"], "held point 1": ["Ge -0.329 -0.935 -1.334", "Ge -3.155 -1.517 1.434", "O 3.471 -0.590 -1.522", "O 1.056 0.329 -1.650", "O -0.606 1.349 1.986", "O 0.835 2.306 -0.088", "H -0.088 -1.426 0.091", "H -0.070 -1.971 -2.427", "H -1.565 -0.065 -1.528", "H -1.948 -1.713 2.479", "H -4.223 -1.192 2.595", "H -2.812 0.047 1.209", "H 0.333 3.033 -0.488", "H 3.591 -1.176 -0.757", "H 3.694 -1.138 -2.292", "H 2.004 -0.044 -1.598", "H -1.394 0.817 1.740", "H -0.062 0.742 2.512", "H 0.277 1.979 0.670", "H 0.991 1.166 -1.034"], "intermediate 1": ["Ge 2.378 0.651 -0.120", "Ge -1.010 0.347 2.439", "O 1.401 -0.704 0.754", "O -0.972 -0.650 -2.470", "O -1.213 1.672 -1.025", "O 0.358 -2.372 -0.892", "H 3.810 0.442 0.372", "H 1.721 1.939 0.380", "H 2.168 0.365 -1.606", "H -2.051 1.220 1.604", "H -0.874 1.347 3.660", "H -2.074 -0.634 3.084", "H 0.987 -1.399 0.115", "H 0.573 -0.339 1.385", "H -1.868 -0.909 -2.733", "H -1.084 0.185 -1.951", "H -0.349 2.112 -0.975", "H -1.439 1.479 -0.094", "H -0.269 -2.960 -0.442", "H -0.194 -1.793 -1.486"], "saddle 1": ["Ge 2.451 0.713 0.009", "Ge -1.076 0.387 2.342", "O 1.400 -0.646 0.769", "O -1.202 -0.798 -2.382", "O -1.198 1.656 -1.142", "O 0.492 -2.329 -0.955", "H 3.862 0.124 0.002", "H 2.249 1.869 0.988", "H 1.869 0.958 -1.385", "H -1.998 1.402 1.532", "H -0.968 1.243 3.669", "H -2.228 -0.596 2.802", "H 1.042 -1.337 0.098", "H 0.520 -0.284 1.361", "H -2.120 -1.108 -2.412", "H -1.240 0.082 -1.929", "H -0.280 1.971 -1.167", "H -1.394 1.554 -0.191", "H -0.003 -3.044 -0.525", "H -0.180 -1.818 -1.484"], "the products' complex": ["Ge 0.055 -0.942 2.587", "Ge 1.321 1.948 -0.373", "O 0.590 -2.086 -1.113", "O -2.242 0.494 -0.303", "O -0.893 -1.386 1.094", "O -0.866 -0.255 -2.568", "H 0.026 -2.159 3.529", "H -0.697 0.255 3.184", "H 1.487 -0.589 2.159", "H 2.430 2.952 -0.004", "H 1.928 0.543 -0.506", "H 0.248 1.947 0.727", "H 1.479 -1.720 -0.988", "H 0.133 -1.437 -1.704", "H -1.906 1.359 -0.024", "H -1.772 -0.157 0.283", "H -0.311 -1.706 0.359", "H 0.685 2.364 -1.712", "H -1.394 0.086 -1.802", "H -0.302 0.490 -2.826"], "saddle 2": ["Ge -1.290 -0.586 -0.504", "Ge -1.785 2.682 0.067", "O -0.991 -2.406 -0.902", "O 1.548 -2.672 -0.451", "O 2.067 -0.880 1.096", "O 1.465 1.537 0.375", "H -1.011 -0.505 0.998", "H -2.747 -0.324 -0.901", "H -0.233 0.002 -1.433", "H -3.109 2.599 0.957", "H -2.523 3.201 -1.251", "H -1.362 4.138 0.578", "H -1.535 -2.997 -0.357", "H 0.549 -2.645 -0.654", "H 1.827 -1.708 0.323", "H 2.005 -2.551 -1.300", "H 3.025 -0.869 1.262", "H 0.500 1.753 0.281", "H 1.803 0.058 0.789", "H 1.798 2.173 1.028"], "intermediate 2": ["Ge 0.332 -2.407 -1.780", "Ge -1.684 -0.333 1.520", "O 1.599 0.764 -0.369", "O 1.434 1.600 2.071", "O -0.572 1.665 -1.453", "O 0.853 -1.644 -0.185", "H 1.663 -2.723 -2.467", "H -0.483 -3.659 -1.431", "H -0.497 -1.361 -2.542", "H -1.090 0.764 2.543", "H -2.247 0.792 0.510", "H -3.067 -0.469 2.309", "H 0.784 1.166 -0.837", "H 1.370 -0.253 -0.299", "H 0.517 1.350 2.318", "H 1.465 2.567 2.160", "H -0.767 1.145 -2.250", "H -1.245 1.377 -0.800", "H 0.057 -1.468 0.395", "H 1.580 1.128 0.586"], "saddle 3": ["Ge 2.864 -0.736 -1.100", "Ge -1.189 -1.891 0.316", "O 0.381 0.953 2.144", "O 0.210 1.745 -0.413", "O -2.397 1.413 -0.952", "O 1.064 -0.305 -1.378", "H 3.587 0.419 -1.791", "H 3.069 -0.780 0.418", "H 3.034 -2.093 -1.786", "H -1.036 -1.403 1.840", "H -2.592 -1.135 0.102", "H -1.848 -3.292 0.690", "H -0.113 0.109 2.103", "H -0.091 1.485 2.804", "H 0.274 1.556 0.566", "H -0.768 1.712 -0.615", "H -3.012 1.988 -0.470", "H -2.550 0.518 -0.585", "H 0.425 -0.979 -0.954", "H 0.685 0.717 -0.939"]}, "notes_on_the_results": {"doubts": ["The highest point of the climb is held point 1, and no saddle, so the barrier is only a rough one."]}, "run_times": ["search by a learned potential (OrbMol-v2) plus a model of solvation, 2 runs (12 to 20 atoms): 287 to 1,061 s each on 16 vCPUs (AMD EPYC).", "convergence of saddles, with the descents to their ends, by B3LYP-D4 in C-PCM water, in PySCF, 6 runs (20 atoms): 299 to 971 s each on 8 vCPUs (AMD EPYC, Intel Xeon).", "relaxation of the lowest candidates by B3LYP-D4 in C-PCM water, in PySCF, 4 runs (20 atoms): 230 to 410 s each on 8 vCPUs (AMD EPYC, Intel Xeon).", "vibrations by B3LYP-D4 in C-PCM water, in PySCF, 8 runs (20 atoms): 236 to 607 s each on 16 vCPUs (AMD EPYC, Intel Xeon).", "search by a learned potential (OrbMol-v2) plus a model of solvation, 4 runs (3 to 8 atoms): 10 to 21 s each on 4 vCPUs (AMD EPYC).", "relaxation of the lowest candidates by B3LYP-D4 in C-PCM water, in PySCF, 5 runs (3 to 12 atoms): 17 to 133 s each on 4 vCPUs (AMD EPYC).", "vibrations by B3LYP-D4 in C-PCM water, in PySCF, 5 runs (3 to 12 atoms): 7 to 235 s each on 4 vCPUs (AMD EPYC, Intel Xeon).", "def2-TZVPD single points in PySCF, in four functionals in SMD water, and in ωB97M-V also in C-PCM and a vacuum, 13 runs (3 to 20 atoms): 18 to 441 s each on 4 vCPUs (AMD EPYC, Intel Xeon)."]}